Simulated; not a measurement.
{"conductor": "Pt2Si (space group I4/mmm)", "space_group": "I4/mmm (139)", "shape": "a free-standing wire along [001]", "atoms_in_the_bare_cut's_repeat": "Pt12Si6", "nominal_diameter_nm_at_r²SCAN's_lattice": 0.77, "series": ["The wires of Pt2Si (space group I4/mmm) along [001]", "Conductors' bare wires of about 0.8 nm in diameter"], "about": "The ballistic conductance counts the channels that are open along the current, with the atoms at rest. It's the most that this perfect periodic structure could pass, with ideal contacts, and isn't a resistivity: a real line conducts far less once it's longer than a mean free path, and roughness can scatter its surface's states most.", "method": "Plane-wave PAW DFT in VASP, in r²SCAN, PBEsol, RPBE and PBEsol+SOC, at 450 eV, with the datasets Si and Pt, about 11 Å of vacuum and no dipole correction. The structure is r²SCAN's, and in PBEsol and RPBE it's scaled evenly to that method's own bulk volume, without being relaxed again. PBEsol+SOC adds spin–orbit coupling to PBEsol's converged potential, without further self-consistency. The self-consistent run, which gives the work function, has a Gaussian smearing of 0.06 eV, and k-points that span 60 Å or more. In its fixed potential we took the bands and their slopes at 33 k-points in r²SCAN, on a mesh that is 3 times as fine near the Fermi level. Our own script then continued each level linearly across its cell of that mesh, found the chemical potential at 300 K, and averaged the number of open channels over the electrons' energies. The bulk's values are calculated likewise, along the same direction. The nominal diameter and cross-section are those of a cylinder that holds the conductor's atoms at the bulk's mean volume for an atom. The excess energy is at 0 K, over as much of the bulk crystal as its atoms make. 1 fΩ m² is 10⁻¹⁵ Ω m², and one quantum is 77.5 µS.", "structure_found_by": "Of the round cuts of about this diameter through the crystal, we took the one that breaks the fewest bonds for its girth and keeps near the formula, by a count of bonds and not by DFT. It keeps r²SCAN's bulk lattice along its axis, in the shortest repeat. PBEsol relaxed all its atoms, both as cut and from a shaken start with no symmetry. The shaken one ended no lower, to within 7 meV, so r²SCAN then relaxed the other. Longer repeats and other packings weren't searched, so it needn't be the lowest form, and a real wire might reconstruct or break up. r²SCAN's relaxation has 0.1 eV of smearing, and k-points that span 80 Å or more. With those it also tried a start with parallel moments and one with mixed signs. No moment of 0.1 μB stayed that lowers the cell by 3 meV. r²SCAN's final run at that structure had no spin and a conductance along [001] of 0.597 per fΩ m². Another start ended 4 meV lower, with a largest moment of 0.06 μB and a conductance along [001] of 0.577 per fΩ m². On k-points that span 150 Å, a new start gained 3.9 meV at best. We then relaxed it once more, from that other start, with those k-points and the final run's smearing, and with each stage taking the last one's density. It then lay 4 meV below the first of those two states. The results are all at this last structure, where the other methods have no spin, unless a start from r²SCAN's moments, scaled up, ended over 3 meV lower, and a gain of under 30 meV held on denser k-points (PBEsol+SOC had no such start). Another magnetic order may be lower still.", "tests": "Our sums gave free electrons' exact conductance within 1% in one, two and three dimensions, but they can miscount at a node or a small gap, usually upwards, unless the mesh there is very fine. Several metals' bulk conductances are within about 1% of those that a second code, our DFT code, gave by another method, and CoSi's and CuAl2's within 3%. A finer mesh moved most tested bulks' by at most about 1%. In six wires, of Cu, Ru, Mo, NiAl, CoSi and NbAs, a cutoff of 600 eV, 5 Å more vacuum or denser k-points in the self-consistent run moved r²SCAN's conductance by at most 1.3%, its excess energy by 0.2% and its work function by 0.09 eV (2%). Two other settings matter more. ", "lab_check": "The conductance hasn't been checked against measurements. The work functions missed our check, on 24 clean faces of ten elements, in films of 1.5 nm or more, against Derry, Kern and Worth's recommended values (as arXiv:1902.07811 quotes them). On average r²SCAN's were 0.28 eV (5.9%) off, PBEsol's 0.20 eV (4.2%) and RPBE's 0.41 eV (8.7%), mostly too low, where our mark was 5%. Their changes between faces were 38 to 43% off, against a mark of 35%, though about 89% had the right sign.", "doubts": ["Some of these results are doubtful; see the notes after them."], "results": {"r²SCAN": {"ballistic_conductance_along": {"[001]": {"in_quanta_of_2e2_over_h": 3.48, "per_area_of_the_cross_section_per_fOhm_m2": 0.577, "the_bulk's_per_fOhm_m2": 0.993, "over_the_bulk's": 0.581, "quanta_with_the_chemical_potential_shifted_by_eV": {"-0.2": 0.785, "-0.1": 1.33, "+0.1": 3.01, "+0.2": 1.98}, "percent_in_the_up_spin": 41, "conductivity_over_the_bulk's_if_all_states_had_one_lifetime": 0.129}}, "density_of_states_at_the_chemical_potential_per_eV_and_atom_of_the_conductor": 0.698, "the_bulk's_density_of_states": 0.236, "work_function_eV": 4.85, "excess_energy_eV_per_atom": 0.966, "excess_energy_per_nominal_surface_J_m2": 1.93, "moments_in_the_atoms'_spheres_muB": {"least": 0.0, "most": 0.06, "sum": 0.42}}, "PBEsol": {"lengths_scaled_by": 0.9962, "ballistic_conductance_along": {"[001]": {"in_quanta_of_2e2_over_h": 3.46, "per_area_of_the_cross_section_per_fOhm_m2": 0.579, "the_bulk's_per_fOhm_m2": 1.0, "over_the_bulk's": 0.576, "quanta_with_the_chemical_potential_shifted_by_eV": {"-0.2": 0.23, "-0.1": 1.79, "+0.1": 2.67, "+0.2": 1.54}, "conductivity_over_the_bulk's_if_all_states_had_one_lifetime": 0.122}}, "density_of_states_at_the_chemical_potential_per_eV_and_atom_of_the_conductor": 0.779, "the_bulk's_density_of_states": 0.248, "work_function_eV": 4.93, "excess_energy_eV_per_atom": 1.032, "excess_energy_per_nominal_surface_J_m2": 2.08}, "RPBE": {"lengths_scaled_by": 1.0118, "ballistic_conductance_along": {"[001]": {"in_quanta_of_2e2_over_h": 3.51, "per_area_of_the_cross_section_per_fOhm_m2": 0.568, "the_bulk's_per_fOhm_m2": 0.97, "over_the_bulk's": 0.586, "quanta_with_the_chemical_potential_shifted_by_eV": {"-0.2": 0.24, "-0.1": 1.79, "+0.1": 2.78, "+0.2": 1.66}, "conductivity_over_the_bulk's_if_all_states_had_one_lifetime": 0.125}}, "density_of_states_at_the_chemical_potential_per_eV_and_atom_of_the_conductor": 0.857, "the_bulk's_density_of_states": 0.258, "work_function_eV": 4.74, "excess_energy_eV_per_atom": 0.758, "excess_energy_per_nominal_surface_J_m2": 1.48}, "PBEsol+SOC": {"lengths_scaled_by": 0.9962, "ballistic_conductance_along": {"[001]": {"in_quanta_of_2e2_over_h": 1.91, "per_area_of_the_cross_section_per_fOhm_m2": 0.32, "the_bulk's_per_fOhm_m2": 0.929, "over_the_bulk's": 0.344, "quanta_with_the_chemical_potential_shifted_by_eV": {"-0.2": 0.41, "-0.1": 1.75, "+0.1": 2.3, "+0.2": 1.97}, "conductivity_over_the_bulk's_if_all_states_had_one_lifetime": 0.0635}}, "density_of_states_at_the_chemical_potential_per_eV_and_atom_of_the_conductor": 0.579, "the_bulk's_density_of_states": 0.263}}, "agreement_on_the_conductance_per_area": {"[001]": {"range_across_methods_as_percent_of_their_mean": 51, "it_is": "below the bulk's in every method"}}, "inside_the_wire": {"about": "In r²SCAN. The shares of the conductance along [001] weigh each state by its projections on the atoms' spheres, which favour d orbitals.", "a_bond_joins_atoms_of_the_ideal_cut_within_A": 2.97, "percent_of_the_bulk's_bonds_lost": 36, "mean_change_in_a_bond's_length_percent": -1.9, "widest_distance_across_between_nuclei_A": 6.7, "percent_of_atoms_that_lost_a_bond": 83, "percent_of_the_conductance_on_those": 86}, "structure_in_r²SCAN": {"repeat_A": [[5.9613, 0.0, 0.0]], "currents'_directions": {"[001]": [1.0, 0.0, 0.0]}, "atoms_A": [["Si", 0.0, 3.382, 7.924], ["Pt", 1.448, 5.398, 7.924], ["Pt", 4.514, 5.398, 7.924], ["Pt", 4.447, 3.539, 9.899], ["Pt", 4.447, 3.539, 5.95], ["Pt", 1.514, 3.539, 9.899], ["Pt", 1.514, 3.539, 5.95], ["Si", 2.981, 5.475, 9.858], ["Si", 2.981, 5.475, 5.99], ["Pt", 1.437, 1.417, 7.924], ["Pt", 4.524, 1.417, 7.924], ["Si", 2.981, 1.757, 9.679], ["Si", 2.981, 1.757, 6.169], ["Si", 0.0, 7.385, 7.924], ["Pt", 4.468, 7.333, 9.795], ["Pt", 4.468, 7.333, 6.054], ["Pt", 1.493, 7.333, 9.795], ["Pt", 1.493, 7.333, 6.054]]}, "notes_on_the_results": {"doubts": ["It has moments in r²SCAN, unlike the bulk in these runs. r²SCAN tends to overestimate a metal's moments, so they may be too large or spurious.", "Only r²SCAN's values are of a state with spin, as the other methods' final runs have none, which is part of their spread.", "In r²SCAN two starts ended in different states of the spins, and this is the lowest that we found.", "In r²SCAN the conductance changes by over half within 0.1 eV of the chemical potential, so a small error in the levels would move it much."]}, "run_times": ["r²SCAN relaxation of a bulk crystal, in VASP, 2 runs (3 atoms): 96 to 104 s each on 16 vCPUs (AMD EPYC, Intel Xeon).", "r²SCAN bands of a bulk crystal, in VASP (3 atoms): 668 s on 32 vCPUs (AMD EPYC).", "PBEsol relaxation of a bulk crystal, in VASP, 2 runs (3 atoms): 15 to 35 s each on 16 vCPUs (AMD EPYC).", "PBEsol bands of a bulk crystal, in VASP (3 atoms): 210 s on 32 vCPUs (AMD EPYC).", "RPBE relaxation of a bulk crystal, in VASP, 2 runs (3 atoms): 19 to 112 s each on 16 vCPUs (AMD EPYC, Intel Xeon).", "RPBE bands of a bulk crystal, in VASP (3 atoms): 232 s on 32 vCPUs (Intel Xeon).", "PBEsol bands with spin–orbit coupling of a bulk crystal, in VASP (3 atoms): 2,504 s on 32 vCPUs (AMD EPYC).", "PBEsol relaxation of a wire, in VASP, 2 runs (18 atoms): 150 to 266 s each on 32 vCPUs (Intel Xeon).", "r²SCAN relaxation of a wire, in VASP (18 atoms): 380 s on 32 vCPUs (AMD EPYC).", "r²SCAN single point of a wire, in VASP, 8 runs (18 atoms): 160 to 1,255 s each on 32 vCPUs (AMD EPYC).", "r²SCAN bands of a wire, in VASP, 2 runs (18 atoms): 624 to 1,755 s each on 32 vCPUs (AMD EPYC).", "r²SCAN single point of a bulk crystal, in VASP (3 atoms): 71 s on 16 vCPUs (Intel Xeon).", "PBEsol bands of a wire, in VASP, 2 runs (18 atoms): 408 to 412 s each on 32 vCPUs (AMD EPYC).", "PBEsol single point of a bulk crystal, in VASP (3 atoms): 35 s on 16 vCPUs (AMD EPYC).", "RPBE bands of a wire, in VASP, 2 runs (18 atoms): 301 to 415 s each on 32 vCPUs (AMD EPYC, Intel Xeon).", "RPBE single point of a bulk crystal, in VASP (3 atoms): 47 s on 16 vCPUs (Intel Xeon).", "PBEsol bands with spin–orbit coupling of a wire, in VASP, 2 runs (18 atoms): 1,686 to 1,857 s each on 32 vCPUs (AMD EPYC).", "r²SCAN relaxation and then bands of a wire, in VASP (18 atoms): 2,676 s on 32 vCPUs (AMD EPYC).", "PBEsol single point of a wire, in VASP (18 atoms): 154 s on 32 vCPUs (Intel Xeon).", "RPBE single point of a wire, in VASP (18 atoms): 153 s on 32 vCPUs (AMD EPYC)."]}